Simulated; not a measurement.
{"step": "RuCl(CO)* → Ru(CO)* + Cl*", "face": "RuAl(110)", "about": "Part of a network of reactions for the thermal atomic layer deposition of RuAl on itself. The slab was cut from the crystal at rev-vdW-DF2's lattice (a = 2.993 Å), and is 6.3 Å thick, with its lowest 50% of atoms held and Al and Ru outermost. In rev-vdW-DF2 its surface energy is 42% above that of the lowest face that was tried, (100), at chemical potentials midway between those of the film's equilibria with its two neighbouring solids. In rev-vdW-DF2's tests of this slab with Cl, CO and an adatom, a finer k-mesh than the energies' moved an energy of adsorption by up to 0.007 eV (0.4%), a wider cell (where the site was the same) by 0.01 eV (0.6%), and more held layers by 0.05 eV (2.7%), where the percentages are of those energies' mean size. The clean slab has no moment in rev-vdW-DF2, but r²SCAN+rVV10 has a magnetic state that is 1 meV an atom lower, which isn't used.", "method": "Plane-wave PAW DFT in our DFT code. rev-vdW-DF2 made the structures and vibrations, from starts that learned potentials proposed, and r²SCAN+rVV10, optB88-vdW and RPBE are single points on those structures. optB88-vdW is close kin to rev-vdW-DF2, so their agreement shows little, and RPBE has no dispersion, so it binds large fragments too weakly. A star marks what is adsorbed. Each fragment is alone in its cell on a clean face, where a film that grows is crowded and rough. Energies are electronic, with no zero-point energy unless they say so. The slab is Al32Ru32, with its lowest 32 atoms held, in a cell of 1.01 nm² by 22.5 Å, with a dipole correction. Its k-mesh is 2×2 shifted for structures and 3×3 for energies, which are extrapolated from a Gaussian smearing of 0.2 eV. Each energy had a search for lower electronic states. rev-vdW-DF2's also tested for a magnet, and the other methods have spin only where it found one. Wavenumbers are with the slab held still, so by the reduced mass the stretch of a bond to one of its atoms is too low, by up to about half where that atom is much the lighter. Reactants and products are each at their lowest found, and apart, from runs that aren't among those timed here. Atoms count as bonded within 1.22 times the sum of their covalent radii plus 0.1 Å, and hollows of different stacking aren't told apart.", "search": "The learned potential PET-MAD began 18 scans and 40 guesses with the bonds half made, and refined the lowest, which it also tried at 24 other places. Another learned potential climbed from 32 copies of the lowest tops. DFT tried 4 of the lowest paths, and a lower one may exist. Moves between sites and conformers are taken to be faster than the step. One calculator jumped between all these structures, which is the likely cause of any warning on its trajectory's energy.", "known_errors": ["Against 15 barriers of small molecules on Ru, Rh, Ir and NiAl, derived from measurements (three are those of functionals that match molecular beams, one of them RPBE), the mean absolute error was 0.41 eV (46% of the mean size) in rev-vdW-DF2, 0.50 (55%) in r²SCAN+rVV10, 0.35 (39%) in optB88-vdW and 0.16 (18%) in RPBE. On average rev-vdW-DF2 put the 7 from the gas 0.56 eV (77%) too low, the 5 splittings on the surface 0.29 eV (31%) too low and the 3 recombinations 0.28 eV (22%) too high. In rev-vdW-DF2, 29 differences between them of over 0.2 eV (0.87 on average) were 58% off, and 86% had the right sign. So rev-vdW-DF2 missed our pass mark (0.2 eV and 25%, with differences under 50% off and 85% right in sign). RPBE met it. Trends between faces are barely tested. No measured case had a halogen, a precursor or a large ligand, or was on Mo or a silicide.", "In all 26 whole reactions that were checked against tabulated enthalpies (of metal halides, carbonyls and RuO₄), all four methods put the way from the gaseous precursor to the film too far uphill, by a mean 1.6 to 1.9 eV a molecule (47% to 57% of the mean size). Their spread doesn't show this error, and how it's shared among the steps is unknown.", "A random 162 steps were searched again on PET-MAD alone, about three times as hard and from another seed. In rev-vdW-DF2 its top was over 0.1 eV lower (about 14% of a typical barrier) in 24, and that much higher in 11. Only 10 of the lower ones were converged saddles that lead to the products, and those were at most 0.5 eV lower.", "As a test of the program alone, VASP made r²SCAN+rVV10 single points on the same structures for 1099 steps of smaller fragments without spin. Its barriers differed from our DFT code's by a mean 0.004 eV (0.6% of their mean size), and by at most 0.03."], "outcome": "The top is a saddle that was converged on DFT's forces, with a negative curvature along its mode. DFT relaxations from its two sides gave the structures before and after it. Those could stop at 0.05 eV/Å, so either may be a shelf and no true minimum.", "top_above_the_reactants_eV": {"rev-vdW-DF2": 0.53, "r²SCAN+rVV10": 0.62, "optB88-vdW": 0.48, "RPBE": 0.45, "range": "0.17 eV, 33% of their mean size (0.14 eV without RPBE)"}, "reaction_energy_eV": {"rev-vdW-DF2": 0.46, "r²SCAN+rVV10": 0.47, "optB88-vdW": 0.48, "RPBE": 0.52, "range": "0.06 eV, 12% of their mean size (0.02 eV without RPBE)", "signs": "agree"}, "rates": {"about": "By transition-state theory, at kT/h over the highest in free energy of the top and the two sides, with no tunnelling, diffusion or count of equivalent paths. Where two fragments meet, a constant is per site, and is to be multiplied by both coverages. The adsorbate's atoms vibrate harmonically on a rigid slab, with imaginary modes and those under 50 cm⁻¹ raised to that, which understates the entropy of what is loosely bound.", "°C": [200, 300, 400], "forward": {"rev-vdW-DF2_zero_point_change_to_the_top_eV": -0.01, "rev-vdW-DF2_prefactor_over_the_top_at_300_°C_per_s": "1.0e+13", "log10_rate_constant_per_s": {"rev-vdW-DF2": [7.4, 8.4, 9.2], "r²SCAN+rVV10": [6.5, 7.7, 8.5], "optB88-vdW": [7.9, 8.9, 9.5], "RPBE": [7.6, 8.6, 9.4], "range": [1.4, 1.2, 1.0], "range_without_RPBE": [1.4, 1.2, 1.0]}}, "backward": {"rev-vdW-DF2_zero_point_change_to_the_top_eV": 0.0, "rev-vdW-DF2_prefactor_over_the_top_at_300_°C_per_s": "9.6e+12", "log10_rate_constant_per_s": {"rev-vdW-DF2": [12.2, 12.4, 12.5], "r²SCAN+rVV10": [11.4, 11.7, 11.9], "optB88-vdW": [12.9, 12.9, 13.0], "RPBE": [13.0, 13.1, 13.1], "range": [1.6, 1.4, 1.2], "range_without_RPBE": [1.5, 1.2, 1.1]}}}, "in_rev-vdW-DF2": {"apart": {"RuCl(CO)*": "Ru to 2 Al and 2 Ru; C to 1 Al and 2 Ru; O to 1 Ru; Cl to 1 Ru", "Ru(CO)*": "Ru to 2 Al and 2 Ru; C to 1 Al and 2 Ru; O to 1 Ru", "Cl*": "Cl to 1 Al and 2 Ru"}, "along_the_path": {"before": {"eV_against_the_top_on_the_structures_mesh": -0.48, "parting_Ru1–Cl4_Å": 2.38, "bonded": "Ru to 1 Al and 2 Ru; C to 1 Ru; Cl to 1 Ru"}, "top": {"eV_against_the_top_on_the_structures_mesh": 0.0, "parting_Ru1–Cl4_Å": 3.35, "bonded": "Ru to 1 Al and 2 Ru; C to 1 Ru; Cl to 1 Al and 2 Ru"}, "after": {"eV_against_the_top_on_the_structures_mesh": -0.03, "parting_Ru1–Cl4_Å": 3.82, "bonded": "Ru to 1 Al and 2 Ru; C to 1 Ru; Cl to 1 Al and 2 Ru"}}, "at_the_top": {"bonds_to_the_slab_Å": {"Ru1–Ru(s)": [2.32, 2.67], "Ru1–Al(s)": [2.42], "C2–Ru(s)": [1.98], "Cl4–Al(s)": [2.38], "Cl4–Ru(s)": [2.52, 2.78]}, "own_bonds_Å": {"Ru1–C2": 2.02, "C2–O3": 1.19}, "bader_charge_e": -1.32, "bader_charges_e": {"Ru1": -0.24, "C2": 0.67, "O3": -1.09, "Cl4": -0.66}, "work_function_eV": {"clean": 4.91, "with_it": 5.09}, "d_band_centre_of_the_bonded_atoms_when_clean_eV": -0.83, "largest_move_of_a_slab_atom_Å": 0.19, "wavenumbers_cm-1": "80i 52 86 124 129 182 205 207 386 409 428 1752", "structure_Å": "Ru1 0.00 0.00 1.86; C2 0.00 -2.01 2.08; O3 0.11 -2.56 3.13; Cl4 -0.64 3.28 1.97; Al(s) -1.43 0.44 -0.04; Ru(s) 1.36 0.39 0.02; Ru(s) -0.32 -2.01 0.13; Al(s) 0.55 2.81 -0.04; Ru(s) -0.43 5.24 0.01; Ru(s) -2.18 2.92 0.01"}}, "notes": ["In RPBE the top lies below the reactants or the products, so the barrier is only the rise to the higher of those."], "run_times": ["a search for a fragment's poses with the learned potential PET-MAD (68 atoms): 425 s on 16 vCPUs (AMD EPYC).", "a search for a step's saddles with the learned potential PET-MAD (68 atoms): 373 s on 16 vCPUs (AMD EPYC).", "rev-vdW-DF2 search for a saddle and its ends in our DFT code, with the learned potential PET-MAD choosing the steps, 2 runs (68 atoms): 412 to 1,617 s each on 16 vCPUs (Intel Xeon).", "rev-vdW-DF2 relaxation of a slab in our DFT code (64 atoms): 22 s on 16 vCPUs (AMD EPYC).", "rev-vdW-DF2 single point on a slab in our DFT code, with a search for lower electronic states, 3 runs (64 to 68 atoms): 40 to 566 s each on 16 vCPUs (AMD EPYC, Intel Xeon).", "r²SCAN+rVV10 single point on a slab in our DFT code, with a search for lower electronic states, 2 runs (64 to 68 atoms): 60 to 113 s each on 16 vCPUs (AMD EPYC).", "optB88-vdW single point on a slab in our DFT code, with a search for lower electronic states, 2 runs (64 to 68 atoms): 28 to 61 s each on 16 vCPUs (AMD EPYC, Intel Xeon).", "RPBE single point on a slab in our DFT code, with a search for lower electronic states, 2 runs (64 to 68 atoms): 20 to 22 s each on 16 vCPUs (AMD EPYC, Intel Xeon).", "searches for saddles and their ends with a learned potential, and not DFT (68 atoms): 38 s on one shared H100.", "rev-vdW-DF2 force constants of an adsorbate by finite differences in our DFT code (68 atoms): 235 s on 16 vCPUs (AMD EPYC)."]}